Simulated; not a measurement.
{"formula": "Na2AgCuF8", "space_group": "P-1", "property": "orbital make-up of the electronic states", "method": {"name": "r²SCAN, with Löwdin's projections of the states", "program": "our DFT code", "known_error": "In our tests on 61 crystals, our DFT code and VASP agreed within 0.05 eV on a centre and 1 point on a share nine times in ten, but another choice of orbitals often changes a share by 10 to 60% of itself, and typically moves a centre by 0.1 eV, or by 0.3 for an early metal's d and 0.7 for a metal's p."}, "notes": ["Our DFT code projects the states on free atoms' orbitals, made orthogonal by Löwdin's method, and our own script averages over energy, so counts and shares are approximate.", "A shell's centre is the mean energy of the middle 80% of its filled states, over all its element's atoms, and its marks are the means around their 10% and 90% points. Its count includes its share of the bonds, so a formally empty shell has one too.", "What a shell has below the lowest energy that is counted, as in the 2s bands of N, O and F, is left out, so its count can be short.", "Energies are from the valence-band top, and states are counted down to −12 eV. A shell may have gaps between its marks, so its centre is a mean and needn't be a level. Weight in a distant band can pull a mark far out, and the centre too.", "The shares of the highest filled and the lowest empty state are means over any states that are degenerate with them. Those within 0.3 eV can differ, since a flatter band nearby can outweigh that state.", "The rest of the states lies in shells that aren't named, such as most elements' outer s, or in no orbital, as between the atoms. Most metals' empty p shells aren't projected on, so their neighbours' counts and shares take in part of that weight.", "The remaining notes are on the crystal's structure and ground state.", "In our tests on oxides and fluorides of Cu or Ag that is beyond divalent, the gap in r²SCAN was typically 45 to 65% narrower than HSE06's, which may itself be too wide."], "values": {"filled_shells": {"Ag 4d": {"electrons_per_atom": 8.9, "centre_eV": -3.15, "lower_mark_eV": -5.4, "upper_mark_eV": -0.7}, "Cu 3d": {"electrons_per_atom": 8.8, "centre_eV": -2.29, "lower_mark_eV": -4.9, "upper_mark_eV": -0.3}, "F 2p": {"electrons_per_atom": 5.6, "centre_eV": -2.27, "lower_mark_eV": -4.6, "upper_mark_eV": -0.7}}, "shares_within_0.3_eV_of_the_valence_band_top_percent": {"F 2p": 47, "Cu 3d": 39, "Ag 4d": 11, "the rest": 3}, "shares_within_0.3_eV_of_the_conduction_band_bottom_percent": {"F 2p": 49, "Cu 3d": 42, "Ag 4d": 5, "the rest": 3}, "shares_of_the_highest_filled_state_percent": {"F 2p": 49, "Cu 3d": 33, "Ag 4d": 15, "the rest": 2}, "shares_of_the_lowest_empty_state_percent": {"F 2p": 46, "Cu 3d": 40, "Ag 4d": 9, "the rest": 5}}, "structure": {"cell": {"a": 4.802, "b": 4.868, "c": 7.153, "alpha": 83.43, "beta": 84.18, "gamma": 84.32}, "sites": [["Na", "2i", 0.4988, 0.4978, 0.259], ["Ag", "1a", 0, 0, 0], ["Cu", "1b", 0, 0, 0.5], ["F", "2i", 0.1658, 0.1939, 0.3052], ["F", "2i", 0.1685, 0.194, 0.7733], ["F", "2i", 0.2854, 0.7436, 0.4954], ["F", "2i", 0.3095, 0.7185, 0.9963]], "relaxed_in": "r²SCAN", "starting_structure": "a calculated one from the Alexandria database"}, "ground_state": {"method": "r²SCAN", "program": "our DFT code", "energy_above_hull_meV_per_atom": 37, "magnetic_order": "none"}, "run_times": {"this_property": ["Our DFT code, r²SCAN single point with density of states (12 atoms, 120 k-points, 1,152-point k-mesh for the density of states): 30 s on 16 vCPUs (Intel Xeon)."]}}